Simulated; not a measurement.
{"fragment": "C", "formula": "C", "covered_by": "O*, 9 in the cell, or 5.9 a nm²", "face": "TaSi₂(10-12)", "about": "Part of a network of reactions for the thermal atomic layer deposition of TaSi2 on itself. The slab was cut from the crystal at rev-vdW-DF2's lattice (a = 4.800, c = 6.586 Å), and is 7.6 Å thick, with its lowest 52% of atoms held and Si outermost. In rev-vdW-DF2 it had the lowest surface energy of 24 endings of 6 low-index faces that aren't polar, each in its smallest cell, at chemical potentials midway between those of the film's equilibria with its two neighbouring solids. In rev-vdW-DF2's tests of this slab with Cl, CO and an adatom, a finer k-mesh than the energies' moved an energy of adsorption by up to 0.009 eV (0.6%), a wider cell (where the site was the same) by 0.01 eV (0.7%), and more held layers by 0.06 eV (3.8%), where the percentages are of those energies' mean size.", "method": "Plane-wave PAW DFT in our DFT code. rev-vdW-DF2 made the structures and vibrations, from starts that learned potentials proposed, and r²SCAN+rVV10, optB88-vdW and RPBE are single points on those structures. optB88-vdW is close kin to rev-vdW-DF2, so their agreement shows little. RPBE has no dispersion, so it binds large fragments too weakly, to the slab and to each other. A star marks what is adsorbed. Energies are electronic, with no zero-point energy unless they say so. PET-MAD ran with D3 dispersion. The slab is Ta27Si60, with its lowest 45 atoms held, in a cell of 1.53 nm² by 22.5 Å, with a dipole correction. Its k-mesh is 2×2 shifted for structures and 3×3 shifted for energies, which are extrapolated from a Gaussian smearing of 0.2 eV. Each energy had a search for lower electronic states. rev-vdW-DF2's also tested for a magnet, and the other methods have spin only where it found one. In a bond or a structure the slab's atoms are marked (s) and the layer's (l), and z is from the slab's highest atom under the layer alone. Atoms count as bonded within 1.22 times the sum of their covalent radii plus 0.1 Å, and hollows of different stacking aren't told apart. Wavenumbers are with the slab held still, so by the reduced mass the stretch of a bond to one of its atoms is too low, by up to about half where that atom is much the lighter. The layer is held still too, so the stretch of a heavy atom's bond to one of its light atoms can be several times too low. The layer's copies are spectators, and whatever the equation names is added to them. Every structure has that same count, which stay whole on the slab but are arranged anew, and its energy is taken against the layer alone, as its own search arranged it, which needn't be the lowest way. What is added can squeeze the spectators into the rest of a small cell, which can cost more than on a wide face at this coverage. Only a metal atom that is added, bare or in a complex, may bond to spectators, and not if one of its ligands is their like. Any other bond to one counts as another species, and so as another step. Whether such a layer would form, or last at a process's temperature, isn't tested here.", "the_layer_alone_in_rev-vdW-DF2": {"copies_by_their_bonds": {"O to 1 Si and 2 Ta": 4, "O to 2 Si": 3, "O to 2 Si and 1 Ta": 2}, "it_rebuilds_the_face": "It moves atoms of the slab by up to about 1.0 Å."}, "known_errors": ["Against 9 binding energies of H, O and small molecules on Ru, Rh and Ir, derived from measurements, the mean absolute error was 0.33 eV (29% of the mean size) in rev-vdW-DF2, 0.49 (43%) in r²SCAN+rVV10, 0.33 (29%) in optB88-vdW and 0.29 (25%) in RPBE. In rev-vdW-DF2, all of them were too strong. RPBE's error is mostly that of NH₃ and two alkanes, which it binds too weakly or not at all. In rev-vdW-DF2, 7 differences between them of over 0.2 eV (0.61 on average) were 25% off, and 100% had the right sign. So rev-vdW-DF2 missed our pass mark (0.2 eV and 25%, with differences under 50% off and 85% right in sign). Trends between faces are barely tested. No measured case had a halogen, a precursor or a large ligand, or was on Mo or a compound.", "That check is of clean faces. Among spectators only two values were checked, water's binding among O on Ru and CO's barrier to burning among O on Rh (with 0.44 of a layer, against the measured 0.5), and the mean absolute error was 0.18 eV (20% of the mean size) in rev-vdW-DF2, 0.33 (37%) in r²SCAN+rVV10, 0.18 (21%) in optB88-vdW and 0.27 (30%) in RPBE. These are too few for a pass.", "A lower arrangement may exist. A fragment that is no step's reactant has seldom had such a start.", "Of 161 random states and tops on covered faces, a search twice as long from another seed found one lower by over 0.1 eV for 29 (18%), by 1.12 eV at most, and only a higher one for 25. It found one for 1 of the 2 that had none.", "In 14 random cases with no spin in the narrower cells, VASP's r²SCAN+rVV10 gave the saddles' heights over their two ends within 0.008 eV of this program's on average (1.0% of their mean size), and 0.04 eV at worst."], "search": "The learned potential PET-MAD relaxed 118 starts, and then 64 changes to the lowest. Some were set aside, as it bonded to a spectator (3 starts). Another learned potential relaxed the lowest again. DFT relaxed 3 of the proposed structures.", "reaction": "CH4(g) → C* + 2 H2(g)", "its_energy_eV": {"covered": {"rev-vdW-DF2": 1.48, "r²SCAN+rVV10": 1.58, "optB88-vdW": 1.44, "RPBE": 1.85, "range": "0.41 eV, 26% of their mean size (0.14 eV without RPBE)", "signs": "agree"}, "clean": {"rev-vdW-DF2": 1.87, "r²SCAN+rVV10": 2.09, "optB88-vdW": 1.81, "RPBE": 2.26}}, "rise_from_the_clean_face_eV": {"rev-vdW-DF2": -0.39, "r²SCAN+rVV10": -0.51, "optB88-vdW": -0.36, "RPBE": -0.41, "range": "0.15 eV, 36% of their mean size (0.15 eV without RPBE)", "signs": "agree"}, "in_rev-vdW-DF2": {"bonded": "C to 3 Si and 1 Ta", "bonded_on_the_clean_face": "C to 1 Si and 2 Ta", "bonds_to_the_slab_Å": {"C1–Si(s)": [1.82, 1.88, 1.89], "C1–Ta(s)": [2.34]}, "bader_charge_e": -2.4, "work_function_eV": {"the_layer_alone": 4.9, "with_it": 4.96}, "wavenumbers_cm-1": "420 729 756", "to_the_nearest_spectators_Å": ["C1–O(l) 2.59", "C1–O(l) 2.68", "C1–O(l) 3.96"], "structure_Å": "C1 0.00 0.00 -0.36; Ta(s) 1.39 0.65 -2.13; Si(s) -1.50 -0.52 -1.24; Si(s) 1.21 -1.44 -0.42; Si(s) -0.22 1.86 -0.28; O(l) 1.52 2.09 -0.41; O(l) 2.62 -0.51 -0.64; O(l) -0.78 -3.88 -0.58"}, "notes_on_the_results": {"doubts": ["C*, with the layer, moves an atom of the slab by about 1.0 Å, so it doesn't simply lie on the face as that was cut.", "C* on the clean face moves an atom of the slab by 0.83 Å, so it doesn't simply lie on the face as that was cut."]}, "run_times": ["a search for a fragment's layers with the learned potential PET-MAD (120 atoms): 5,534 s on 16 vCPUs (AMD EPYC).", "anneals by molecular dynamics, and relaxations with a learned potential, and not DFT (96 atoms): 139 s on one shared H100.", "relaxations with a learned potential, and not DFT, 2 runs (96 to 97 atoms): 1 s each on one shared H100.", "rev-vdW-DF2 relaxation of a slab in our DFT code, 8 runs (96 to 97 atoms): 88 to 321 s each on 16 vCPUs (AMD EPYC, Intel Xeon).", "rev-vdW-DF2 single point on a slab in our DFT code, with a search for lower electronic states, 3 runs (96 to 97 atoms): 33 to 741 s each on 16 vCPUs (AMD EPYC, Intel Xeon).", "a search for a fragment's poses with the learned potential PET-MAD (88 atoms): 60 s on 16 vCPUs (AMD EPYC).", "a search for a fragment's poses among spectators with the learned potential PET-MAD (97 atoms): 668 s on 16 vCPUs (Intel Xeon).", "r²SCAN+rVV10 single point on a slab in our DFT code, with a search for lower electronic states, 2 runs (96 to 97 atoms): 233 to 276 s each on 16 vCPUs (AMD EPYC).", "optB88-vdW single point on a slab in our DFT code, with a search for lower electronic states, 2 runs (96 to 97 atoms): 77 to 142 s each on 16 vCPUs (AMD EPYC, Intel Xeon).", "RPBE single point on a slab in our DFT code, with a search for lower electronic states, 2 runs (96 to 97 atoms): 49 to 69 s each on 16 vCPUs (AMD EPYC).", "rev-vdW-DF2 force constants of an adsorbate by finite differences in our DFT code (97 atoms): 324 s on 16 vCPUs (Intel Xeon)."]}